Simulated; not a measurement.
{"formula": "Cd5TeS4", "space_group": "I-4m2", "property": "thermal expansion", "method": {"name": "the quasi-harmonic approximation to first order (Grüneisen's relation), by finite displacements in r²SCAN+rVV10", "program": "The DFT code for the forces and stresses, with our own scripts for the phonons and their sums", "known_error": "In our test of r²SCAN on 31 insulators without moments, mostly simple and all bonded in three dimensions, the mean coefficient near 300 K was typically 9% from the measured one, and nine in ten were within 20%, while the seven whose axes were compared, all uniaxial, were typically 1 × 10⁻⁶/K off along an axis and 4 at worst, which a crystal that expands more may exceed."}, "notes": ["The phonons are frozen waves at 7 special wavevectors, in supercells of up to 40 atoms, with the crystal pulled and pushed by up to 0.8%.", "The modes and the stiffness are kept as at 0 K, so above 300 K a real crystal's coefficient usually rises further than these do.", "The full quasi-harmonic approximation, which lets the crystal soften as it swells and here, as a simplification, takes each frequency as a straight line in the strain, tends to overshoot in insulators.", "The listed modes are at the volume of 0 K, and their Grüneisen parameters are for pressure from all sides. A single mode's is less sure than a group's, above all at a low frequency.", "Left out are defects, melting and other changes of phase, and any anharmonicity beyond the modes' shift with strain.", "A mean coefficient is over the directions, and at one temperature unless a range is named. The bulk moduli are Reuss's bound. Those at 0 and 300 K are the static lattice's at those temperatures' volumes, so they have only the softening that comes from swelling. The modes are grouped by frequency, and their Grüneisen parameters are weighted by heat capacity. Those, the thermal pressures and any compliances are at the volume of 0 K with zero-point motion, and the mean coefficient is the thermal pressure over three times the modulus there.", "Wavevectors q are in the reciprocal axes of the conventional cell.", "The values leave out spin–orbit coupling.", "The remaining notes are on the crystal's structure and ground state.", "Without spin–orbit coupling, a narrow gap in r²SCAN+rVV10 of a compound of Sb, Te, Hg or Tl can be too wide as well as too narrow.", "With spin–orbit coupling a gap in r²SCAN+rVV10 is usually too narrow, so it needn't be nearer the real one than the gap without."], "caution": "Some of these results are doubtful; see the notes after them.", "structure": {"cell": {"a": 4.256, "c": 29.538}, "sites": [["Cd", "2a", 0, 0, 0], ["Cd", "4e", 0, 0, 0.1896], ["Cd", "4e", 0, 0, 0.4056], ["Te", "2c", 0, 0.5, 0.25], ["S", "4f", 0, 0.5, 0.0472], ["S", "4f", 0, 0.5, 0.6418]], "relaxed_in": "r²SCAN+rVV10", "starting_structure": "a calculated one from the Materials Project"}, "values": {"mean_linear_expansion_at_300_K_1e-6_per_K": 3.0, "expansion_by_axis_at_300_K_1e-6_per_K": {"a": 3.2, "b": 3.2, "c": 2.5}, "thermal_pressure_by_axis_at_300_K_MPa_per_K": {"a": 0.52, "b": 0.52, "c": 0.49}, "compliances_at_0_K_per_TPa": {"S11 + S12": 24.5, "S13": -19.6, "S33": 46.8}, "mean_linear_expansion_by_temperature_1e-6_per_K": {"100 K": -0.8, "200 K": 2.1, "300 K": 3.0, "400 K": 3.3, "500 K": 3.5, "700 K": 3.6, "1000 K": 3.7, "1300 K": 3.7}, "mean_linear_expansion_from_300_to_1000_K_1e-6_per_K": 3.5, "fully_quasi_harmonic_expansion_at_300_K_1e-6_per_K": 3.1, "mean_gruneisen_parameter_at_300_K": 0.35, "mean_frequency_by_third_of_the_modes_cm-1": {"lowest": 48, "middle": 154, "highest": 271}, "gruneisen_parameter_by_third_of_the_modes": {"lowest": -1.7, "middle": 1.4, "highest": 1.6}, "part_of_mean_expansion_by_third_of_the_modes_1e-6_per_K": {"lowest": -5.1, "middle": 3.9, "highest": 4.2}, "thermal_pressure_at_300_K_MPa_per_K": 0.51, "zero_point_swelling_percent_of_volume": 0.38, "volume_at_300_K_Å3_per_atom": 26.86, "density_at_300_K_g_per_cm3": 5.06, "static_bulk_modulus_GPa": 58, "bulk_modulus_at_0_K_GPa": 57, "bulk_modulus_at_300_K_GPa": 57, "heat_capacity_at_constant_pressure_at_300_K_J_per_K_mol_atoms": 23.4, "specific_heat_at_300_K_J_per_g_K": 0.287, "calculated_wavevectors": [{"at": "q = (0, 0, 1)", "percent_of_zone": 6.2, "modes_as_cm-1_and_gruneisen_parameter": [[19, -3.4], [19, -3.4], [23, -0.9], [23, -0.9], [37, 1.3], [38, -2.8], [38, -2.8], [43, 1.3], [51, -1.5], [51, -1.5], [54, -1.9], [54, -1.9], [105, 1.1], [113, 1.2], [141, 1.0], [148, 1.7], [148, 1.7], [176, 1.28], [235, 1.99], [235, 1.99], [244, 1.98], [244, 1.98], [260, 1.91], [260, 1.91], [273, 1.85], [273, 1.85], [276, 1.19], [278, 1.12], [279, 1.05], [279, 0.99]]}, {"at": "q = (1/4, 0, 3/4)", "percent_of_zone": 25.0, "modes_as_cm-1_and_gruneisen_parameter": [[23, -3.7], [28, -2.8], [29, -2.6], [33, -1.7], [39, -2.1], [48, -1.7], [48, -1.1], [53, -1.8], [56, -0.8], [68, -0.6], [83, 1.0], [92, 1.0], [113, 1.0], [122, 1.0], [132, 1.1], [148, 1.7], [161, 1.6], [163, 1.6], [233, 1.67], [239, 2.0], [242, 1.59], [246, 1.98], [257, 1.5], [257, 1.93], [262, 1.46], [267, 1.88], [280, 1.44], [285, 1.53], [290, 1.41], [292, 1.3]]}, {"at": "q = (1/2, 0, 1/2)", "percent_of_zone": 12.5, "modes_as_cm-1_and_gruneisen_parameter": [[25, -5.2], [34, -3.8], [35, -3.1], [43, -1.7], [45, -1.9], [47, -1.7], [48, -1.6], [48, -1.7], [58, -0.8], [62, -0.6], [115, 1.0], [117, 1.0], [122, 0.9], [129, 0.9], [131, 0.8], [147, 1.7], [159, 1.8], [166, 1.5], [243, 1.67], [244, 2.04], [246, 1.64], [252, 1.96], [255, 1.92], [255, 1.55], [255, 1.92], [258, 1.53], [282, 1.49], [287, 1.42], [293, 1.4], [293, 1.4]]}, {"at": "q = (1/4, 1/4, 1/2)", "percent_of_zone": 12.5, "modes_as_cm-1_and_gruneisen_parameter": [[37, -2.2], [40, -2.0], [41, -1.8], [44, -1.7], [48, -1.8], [52, -1.2], [58, -0.9], [62, -0.7], [69, -0.5], [72, -0.6], [97, 1.2], [105, 1.2], [116, 1.1], [126, 1.2], [131, 1.2], [155, 1.6], [160, 1.8], [160, 1.5], [240, 1.69], [243, 1.7], [249, 1.7], [255, 1.74], [257, 1.66], [264, 1.59], [270, 1.7], [275, 1.6], [279, 1.55], [286, 1.6], [288, 1.45], [293, 1.33]]}, {"at": "q = (1/4, 1/4, 1)", "percent_of_zone": 12.5, "modes_as_cm-1_and_gruneisen_parameter": [[38, -2.0], [41, -1.8], [42, -2.2], [44, -1.9], [47, -1.3], [50, -1.3], [58, -1.0], [62, -0.7], [69, -0.4], [72, -0.6], [98, 1.2], [103, 1.2], [119, 1.1], [123, 1.1], [132, 1.2], [155, 1.6], [160, 1.8], [160, 1.5], [240, 1.68], [243, 1.7], [251, 1.71], [254, 1.68], [255, 1.73], [264, 1.62], [271, 1.69], [276, 1.5], [278, 1.63], [286, 1.6], [288, 1.43], [292, 1.34]]}, {"at": "q = (1/2, 1/4, 1/4)", "percent_of_zone": 25.0, "modes_as_cm-1_and_gruneisen_parameter": [[41, -2.8], [42, -2.4], [43, -2.1], [48, -2.2], [51, -2.0], [56, -1.4], [59, -0.9], [62, -0.9], [65, -0.6], [67, -0.6], [121, 1.0], [124, 1.1], [127, 1.3], [132, 1.2], [132, 1.2], [155, 1.5], [158, 2.0], [162, 1.5], [251, 1.7], [251, 1.69], [256, 1.64], [257, 1.61], [260, 1.76], [266, 1.65], [268, 1.68], [270, 1.69], [283, 1.45], [284, 1.54], [289, 1.44], [290, 1.45]]}, {"at": "q = (1/2, 1/2, 0)", "percent_of_zone": 6.2, "modes_as_cm-1_and_gruneisen_parameter": [[43, -3.5], [43, -2.7], [44, -2.1], [51, -2.3], [55, -2.1], [57, -1.8], [58, -1.4], [60, -1.2], [67, -1.1], [68, -0.9], [129, 1.1], [135, 1.4], [139, 1.3], [145, 1.2], [146, 1.2], [156, 1.5], [156, 1.5], [159, 2.1], [262, 1.73], [263, 1.65], [264, 1.64], [265, 1.62], [266, 1.62], [266, 1.62], [266, 1.71], [275, 1.62], [278, 1.46], [282, 1.59], [286, 1.43], [288, 1.44]]}]}, "ground_state": {"method": "r²SCAN+rVV10", "program": "dft", "energy_above_hull_meV_per_atom": 23, "magnetic_order": "none"}, "notes_on_the_results": {"notes": ["As a check, a set that samples the zone more coarsely (2 special wavevectors, in supercells of up to 40 atoms) gives a mean coefficient of 3.1 × 10⁻⁶/K and a mean Grüneisen parameter of 0.36, both at 300 K. Along an axis the two sets' coefficients differ by up to 0.5 × 10⁻⁶/K. Both sets were chosen from the lattice alone, since none of the learned potentials could guide the choice.", "In the coarser set of wavevectors, the Grüneisen parameters of the groups of modes differ by up to 0.02, and their mean frequencies by up to 1%.", "Modes with a negative Grüneisen parameter, which stiffen as the crystal swells, take 5.2 × 10⁻⁶/K from the mean coefficient, which is 64% of what the rest adds. In the coarser set that share is 62%. They lie at 43 cm⁻¹ on average, with 76% of their kinetic energy on Cd.", "In DFT the crystal has no imaginary mode at the wavevectors that were calculated for these numbers, at the volume that it has at rest. But in the learned potentials PET-OMAD, PET-MAD and PET-OMat, which relax the structure in place of DFT, the crystal has imaginary modes of 16i, 19i and 17i cm⁻¹ at rest or under a slight strain. None of the distortions that DFT tried, which a separate search in learned potentials chose and which were frozen in with nothing relaxed, lowers its energy by as much as 0.3 meV per atom. If it has a very soft mode after all, so few wavevectors miss what that adds.", "Its harmonic spectrum, by frozen waves, leaves it unsettled whether any mode is imaginary.", "The remaining notes are on the crystal's structure and ground state.", "Learned potentials relaxed some other structures of this formula and put them higher, and DFT didn't calculate them, so one may still be lower."]}, "run_times": {"this_property": ["The learned potential PET-OMAD, relaxation, and quasi-harmonic phonons in supercells (10-atom unit cell): 43 s on 4 vCPUs (Intel Xeon).", "The learned potential PET-MAD, relaxation, and quasi-harmonic phonons in supercells (10-atom unit cell): 62 s on 4 vCPUs (Intel Xeon).", "The learned potential PET-OMat, relaxation, and quasi-harmonic phonons in supercells (10-atom unit cell): 41 s on 4 vCPUs (Intel Xeon).", "The learned potential PET-MAD, search for soft phonons and shears in small supercells, with nothing relaxed (10-atom unit cell, 4 irreducible q-points): 28 s on 4 vCPUs (Intel Xeon).", "The learned potential PET-OMat, search for soft phonons and shears in small supercells, with nothing relaxed (10-atom unit cell, 4 irreducible q-points): 21 s on 4 vCPUs (Intel Xeon).", "r²SCAN+rVV10 single point, 3 runs: from 14 s (10 atoms, 144 k-points) to 35 s (10 atoms, 200 k-points) on 4 vCPUs, summing to 78 s.", "r²SCAN+rVV10 single point (20 atoms, 80 k-points): 19 s on 16 vCPUs (Intel Xeon).", "r²SCAN+rVV10 single point, 512 runs: from 7 s (10 atoms, 144 k-points) to 6.6 min (40 atoms, 60 k-points) on 16 vCPUs, summing to 22 h.", "r²SCAN+rVV10 single point, 17 runs (10 atoms, 200 k-points): 31 to 40 s each on 4 vCPUs (Intel Xeon), summing to 10 min.", "Together these used 354 vCPU-hours."]}}